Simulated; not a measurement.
{"formula": "C10H16O3", "space_group": "P2_1", "property": "relaxed structure and formation energy", "method": {"name": "r²SCAN+rVV10", "program": "dft", "known_error": "On molecular and organic crystals with hydrogen in our tests, none with a Hubbard U, it put 14 formation energies 0.1 eV per atom below their measured enthalpies, and made volumes 5% too small, on average. Its competing phases and elements may have used any of our builds. Put on one zero, their energies agreed within 0.13 meV per atom in nine of ten, but about one magnetic run in fifty ended in another state."}, "notes": ["DFT took every step of the relaxation. No distortion of lower symmetry was looked for, except any that an order of spins or orbitals brings, so the crystal may be unstable against one.", "The hull is built from a list of measured and predicted phases of these elements, in the same method. Most of those were relaxed by a learned potential and then loosely by DFT, which in a few left the potential's cell as it was.", "The formation energy leaves out zero-point energy, which matters with so much hydrogen.", "The cohesive energy is relative to free atoms, and not to free molecules.", "An organic compound can lie far above the hull and still keep, since its bonds change only over high barriers.", "The groups are judged by their atoms' distances, and leave out bonds to metals.", "A label such as C1 counts that element's sites, in the structure's order.", "The formation energy is relative to graphite, H₂ molecules and O₂ molecules.", "Our list of phases has no other structure of this formula, so none was compared.", "In a crystal of molecules, the gap in r²SCAN+rVV10 was typically 35 to 45% narrower than by G₀W₀ in our tests."], "values": {"formation_energy_eV_per_atom": -0.328, "energy_above_hull_meV_per_atom": 114, "cohesive_energy_eV_per_atom": 4.57, "band_gap_eV": 4.42, "gap_is_direct": false, "least_direct_gap_eV": 4.45, "density_g_per_cm3": 1.27, "volume_Å3_per_atom": 8.31, "magnetic_order": "none", "covalent_groups_of_non_metals_per_formula_unit": {"C10H16O3": 1}, "dimensions_of_bonding": 0, "is_polar": true, "nearest_neighbours_Å": {"C–H": 1.09, "C–O": 1.21}, "neighbours": {"C1": "1 O at 1.49 Å and 3 C (2 at 1.51 and 1 at 1.54 Å)", "C2, C5 and C10": "3 H at 1.09 to 1.10 Å and 1 C at 1.50 to 1.51 Å", "C3, C6 and C7": "2 H at 1.09 to 1.10 Å (104 to 108° apart) and 2 C at 1.50 to 1.53 Å (C–C–C 102 to 116°)", "C4": "1 H at 1.09 Å and 3 C (1 at 1.52, 1 at 1.53 and 1 at 1.54 Å)", "C8": "2 O at 1.21 and 1.34 Å (121° apart) and 1 C at 1.50 Å", "C9": "1 O at 1.22 Å and 2 C at 1.50 and 1.51 Å", "H1, H2, H3, H4, H5, H6, H7, H8, H9, H10, H11, H12, H13, H14, H15 and H16": "1 C at 1.09 to 1.10 Å", "O1": "2 C at 1.34 and 1.49 Å (111° apart)", "O2 and O3": "1 C at 1.21 to 1.22 Å"}, "lowest_mixture_of_other_formulas": [{"formula": "CH4", "space_group": "I-43m", "share_of_atoms": 0.431, "formation_energy_eV_per_atom": -0.258, "structure_is_from": "the Materials Project"}, {"formula": "H2O", "space_group": "R-3", "share_of_atoms": 0.31, "formation_energy_eV_per_atom": -1.067, "structure_is_from": "the Materials Project"}, {"formula": "C", "share_of_atoms": 0.259}], "energy_above_that_mixture_meV_per_atom": 114}, "structure": {"cell": {"a": 5.884, "b": 8.282, "c": 9.888, "beta": 90.63}, "sites": [["C", "2a", 0.0027, 0, 0.2384], ["C", "2a", 0.014, 0.951, 0.0917], ["C", "2a", 0.0654, 0.3078, 0.2503], ["C", "2a", 0.163, 0.1404, 0.2755], ["C", "2a", 0.2398, 0.5248, 0.7161], ["C", "2a", 0.236, 0.4425, 0.2771], ["C", "2a", 0.2277, 0.1014, 0.4216], ["C", "2a", 0.2266, 0.9198, 0.4219], ["C", "2a", 0.4316, 0.4529, 0.1802], ["C", "2a", 0.4181, 0.0987, 0.8037], ["H", "2a", 0.0443, 0.5516, 0.9714], ["H", "2a", 0.0986, 0.349, 0.9289], ["H", "2a", 0.0046, 0.3154, 0.1456], ["H", "2a", 0.082, 0.8261, 0.6853], ["H", "2a", 0.0979, 0.1435, 0.4926], ["H", "2a", 0.1538, 0.5615, 0.2774], ["H", "2a", 0.1875, 0.9204, 0.0631], ["H", "2a", 0.2475, 0.5614, 0.6103], ["H", "2a", 0.3191, 0.6195, 0.7772], ["H", "2a", 0.3366, 0.4138, 0.7303], ["H", "2a", 0.3135, 0.4322, 0.3784], ["H", "2a", 0.3141, 0.1259, 0.2134], ["H", "2a", 0.2439, 0.0696, 0.8307], ["H", "2a", 0.3913, 0.1486, 0.4556], ["H", "2a", 0.4793, 0.191, 0.8748], ["H", "2a", 0.4255, 0.1482, 0.7017], ["O", "2a", 0.0994, 0.8641, 0.3184], ["O", "2a", 0.3222, 0.8283, 0.4994], ["O", "2a", 0.4645, 0.3532, 0.0919]], "relaxed_in": "r²SCAN+rVV10", "before_relaxation": {"source": "a measured one from the Crystallography Open Database", "space_group": "P2_1", "cell": {"a": 6.124, "b": 8.407, "c": 10.277, "beta": 90}, "sites": [["C", "2a", 0.0326, 0, 0.2476], ["C", "2a", 0.0543, 0.9416, 0.1094], ["C", "2a", 0.0732, 0.3055, 0.2472], ["C", "2a", 0.1756, 0.1448, 0.2787], ["C", "2a", 0.2059, 0.5191, 0.7125], ["C", "2a", 0.2265, 0.4447, 0.2685], ["C", "2a", 0.2334, 0.118, 0.4206], ["C", "2a", 0.2367, 0.9388, 0.4311], ["C", "2a", 0.4094, 0.4598, 0.1721], ["C", "2a", 0.438, 0.0976, 0.8082], ["H", "2a", 0.003, 0.5287, 0.957], ["H", "2a", 0.03, 0.3507, 0.918], ["H", "2a", 0.031, 0.3127, 0.154], ["H", "2a", 0.06, 0.8147, 0.693], ["H", "2a", 0.121, 0.1457, 0.482], ["H", "2a", 0.148, 0.5567, 0.268], ["H", "2a", 0.203, 0.9277, 0.086], ["H", "2a", 0.222, 0.5697, 0.621], ["H", "2a", 0.276, 0.5797, 0.784], ["H", "2a", 0.29, 0.4217, 0.716], ["H", "2a", 0.293, 0.4387, 0.357], ["H", "2a", 0.312, 0.1267, 0.232], ["H", "2a", 0.317, 0.0627, 0.763], ["H", "2a", 0.384, 0.1547, 0.449], ["H", "2a", 0.399, 0.1177, 0.891], ["H", "2a", 0.486, 0.1857, 0.765], ["O", "2a", 0.1254, 0.8751, 0.3322], ["O", "2a", 0.323, 0.857, 0.5119], ["O", "2a", 0.4316, 0.3684, 0.0836]]}}, "measured": ["Measured at 291 K: a = 6.124 Å, b = 8.407 Å, c = 10.277 Å and β = 90.00° (Majzner et al., Acta Crystallographica C, 1996; COD 2005533). The relaxed volume is 8.9% smaller. In the measured cell, the relaxed fractional coordinates put the farthest atom 0.83 Å from its measured place."], "notes_on_the_results": {"notes": ["Its volume ends 9% smaller than in the measured structure from which it began. The calculation leaves out thermal and zero-point expansion.", "The strongest bonds, judged by their lengths, form separate C₁₀H₁₆O₃ groups, and the shortest contact between those is H–H at 2.16 Å. Between atoms other than H it is C–O at 3.33 Å.", "No moments survive from a start with parallel spins.", "The band gap is indirect, from the zone-boundary point k = (0, 0, 0.5) to the zone-boundary point k = (0.5, 0, 0). The least direct gap lies at a point near k = (0.24, 0.04, 0.01). Here k is in the reciprocal axes of the conventional cell."]}, "run_times": {"relaxation_and_ground_state": ["The learned potential PET-MAD, first guess at the structure, which DFT may not use (58 atoms): 34 s on 4 vCPUs (Intel Xeon).", "r²SCAN+rVV10 single point, 2 runs (58 atoms, 24 k-points, spin-polarised): 19 to 25 s each on 16 vCPUs (Intel Xeon).", "r²SCAN+rVV10 relaxation, 5 runs (58 atoms): from 32 s (90 k-points, 2 steps) to 1.7 min (24 k-points, 23 steps) on 16 vCPUs (Intel Xeon), summing to 4.1 min.", "r²SCAN+rVV10 single point with band energies, 2 runs (58 atoms, 24 k-points): 27 s (bands at 58 k-points) and 39 s (bands at 60 k-points) on 16 vCPUs (Intel Xeon).", "Together these used 97 vCPU-minutes."]}}